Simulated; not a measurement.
{"formula": "YInV2O8", "space_group": "I-4m2", "property": "band gap", "method": {"name": "HSE06, without phonons or spin–orbit coupling, but for the values that name the coupling", "program": "dft"}, "structure": {"cell": {"a": 6.983, "c": 6.282}, "sites": [["Y", "2a", 0, 0, 0], ["In", "2c", 0, 0.5, 0.25], ["V", "2b", 0, 0, 0.5], ["V", "2d", 0, 0.5, 0.75], ["O", "8i", 0.1905, 0, 0.6718], ["O", "8i", 0.3134, 0, 0.0758]], "relaxed_in": "r²SCAN", "starting_structure": "a calculated one from the Alexandria database"}, "values": {"band_gap_eV": 4.17, "gap_type": "direct", "valence_top_at": "Γ", "conduction_bottom_at": "Γ", "least_direct_gap_eV": 4.17, "band_gap_with_spin_orbit_eV": 4.17}, "ground_state": {"method": "r²SCAN", "program": "dft", "energy_above_hull_meV_per_atom": 46, "band_gap_eV": 3.07, "magnetic_order": "none"}, "notes_on_the_results": {"notes": ["Spin–orbit coupling doesn't change the gap in r²SCAN on this structure, and so is taken not to change HSE06's."], "on_the_method": {"known_error": "In our tests on 35 oxides of early transition metals to which it gave over 4 eV, HSE06's gap was always wider than the measured one, mostly an edge of absorption, by 1.0 eV on average."}}, "run_times": {"this_property": ["HSE06 single point (12 atoms, 32 k-points): 10 s on 16 vCPUs (AMD EPYC).", "r²SCAN+SOC single point with band energies (12 atoms, 4×4×4 k-mesh, with a search for the band edges over many further k-points): 17 s on 16 vCPUs (AMD EPYC).", "Together these used 7.2 vCPU-minutes.", "Of these, the runs added for a study of the band edges with spin–orbit coupling (methods run: r²SCAN+SOC) used 4.5 vCPU-minutes.", "A calculation may also rest on runs that weren't added for it."]}}